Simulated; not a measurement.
{"formula": "Mg2HgCdS4", "space_group": "I-42m", "property": "point defect", "of": {"defect": "Sm on Hg's site"}, "method": {"name": "r²SCAN supercell at one k-point, searched from several starting structures in PBEsol, corrected for its size, and set against HSE06's band edges, with the 4f electrons of Sm held in the core, as many as Sm³⁺ has", "program": "VASP 6.6.1, with our DFT code for the band edges and the permittivity, and pydefect 0.10.1 for the correction", "known_error": "This sort of defect wasn't checked systematically, but donors' levels deeper than 0.1 eV were 0.4 eV from measured ones on average, and anion vacancies' 0.6 eV; any level at which the 4f shell of Sm gains or loses an electron is missing, and so is any charge that needs one; formation energies were 0.5 eV off for Schottky and Frenkel pairs, nearly all in halides, and a like calculation of neutral oxygen vacancies was 0.8 eV off."}, "notes": ["Charges from +1 to −1 were calculated, in a supercell of 48 atoms whose images lie 10.8 Å apart. There, at one mean-value k-point, away from Γ, VASP relaxed ten defect structures with PBEsol, and then, with r²SCAN, the best at each charge that the defect held. A relaxation stops, often at its first step in the second functional, once it is predicted to gain under 4 meV more in the first or 8 meV in the second, and that gain is counted. One that runs out of steps may have up to 50 meV left. The size correction (after Kumagai and Oba) uses a static permittivity of 8.8 to 9.6 by axis.", "The remaining notes are on the crystal's structure and ground state.", "The gap in r²SCAN is typically 20 to 30% too narrow, by our tests."], "caution": "Some of these results are doubtful; see the notes after them.", "structure": {"cell": {"a": 5.799, "c": 11.475}, "sites": [["Mg", "4d", 0, 0.5, 0.25], ["Hg", "2a", 0, 0, 0], ["Cd", "2b", 0, 0, 0.5], ["S", "8i", 0.2479, 0.2479, 0.3673]], "relaxed_in": "r²SCAN", "starting_structure": "a calculated one from the Alexandria database"}, "values": {"host_band_gap_eV": 2.58, "stable_charges": [1, 0], "transition_levels": [{"charges": "+1/0", "above_valence_band_eV": 2.55, "below_conduction_band_eV": 0.04, "kind": "shallow donor"}], "formation_energy_with_fermi_level_at_valence_band_top_eV": {"+1": -0.39, "0": 2.15, "-1": 4.8}, "formation_energy_with_fermi_level_in_mid_gap_eV": 0.9, "growth_for_these_energies": {"favours_the_defect": "most", "chemical_potentials_from_elements_at_0_K_eV": {"Sm": -5.29, "Hg": 0.0}, "in_equilibrium_with": ["the phases into which the crystal would decompose, in its place", "elemental Hg", "solid HgS from the Materials Project", "solid Sm₂S₃ from the Materials Project"]}}, "ground_state": {"method": "r²SCAN", "program": "our DFT code", "energy_above_hull_meV_per_atom": 27, "magnetic_order": "none"}, "notes_on_the_results": {"notes": ["Aligned by the mean electrostatic potential, HSE06's valence-band top lies 0.40 eV below r²SCAN's, and its conduction-band bottom 0.16 eV above r²SCAN's, whose gap is 2.02 eV with the supercell's settings. These values leave out spin–orbit coupling, which hardly changes the ground state's gap. Unless it is said below, a deep level stays put while those edges move, so its depth changes by that edge's shift.", "The level (+1/0) is shallow: no deeper state of its electron was found by a search that began in PBEsol, and a hydrogen-like model with a calculated band mass of 0.22 free-electron masses binds it by roughly 0.035 eV. No negative state was found to be stable in the gap (though the crossing (+1/−1) lies only 0.02 eV inside the conduction band).", "At a charge of +1, it has 4 S at 2.66 Å, where Hg had 4 S at 2.57 Å.", "At a charge of −1 it or the atoms near it can rearrange, but the best such structure that was found misses being stable by 0.07 eV where it comes nearest: it has 5 S at 2.69 to 2.81 Å, where Hg had 4 S at 2.57 Å, and lies 0.4 Å off the site, and one S atom has moved 1.4 Å towards the defect's site.", "The competing phases have Sm only as trivalent, so a real phase with another valence could raise the defect's least cost. These energies put the crystal 27 meV per atom above its competing phases of other formulas, which is within the functional's error, so it is taken as level with them, which narrows the chemical potentials' range or fixes them.", "The 4f electrons of Sm are held in the core, so any band edge, level or trapping that they would bring is left out. At a charge of −1 the extra electrons spread widely from each of the search's usual starting structures that settled in PBEsol, whose conduction band lies too low. So three distorted starting structures were relaxed again at a k-point where that band lies 0.61 eV higher. The lowest structure that kept those electrons localised was relaxed in r²SCAN at the usual k-point, and kept them there too.", "With the Fermi level less than 0.39 eV above the valence-band top its energy is below zero, so it would form until it had pushed the Fermi level back.", "Only the nearest neighbours are listed, so longer bonds may be left out. HSE06 often makes so wide a gap too narrow, by a few tenths of an eV or, in the widest, by over 2 eV, so levels may lie further from one edge or both than is given, and one just inside the true gap may be missed. The edges' error also passes into the formation energies of charged states, and of those with a shallow or localised carrier."]}, "run_times": {"this_property": ["Our DFT code, r²SCAN single point (8 atoms, 75 k-points): 7 s on 4 vCPUs (AMD EPYC).", "Our DFT code, HSE06 single point with band energies (8 atoms, 75 k-points, bands at 1 k-point): 42 s on 16 vCPUs (AMD EPYC).", "Our DFT code, r²SCAN single point with band energies (8 atoms, 5×5×5 k-mesh, bands at 4 k-points): 7 s on 4 vCPUs (AMD EPYC).", "Our DFT code, r²SCAN DFPT Γ-point phonons, permittivity and Born charges with their ground state (8 atoms, 75 k-points, further k-points of its own for the field's response): 22 s on 16 vCPUs (AMD EPYC).", "pydefect, finite-size charge corrections, 14 runs: 3 to 4 s each on 4 vCPUs (AMD EPYC), summing to 49 s.", "Its runs, timed or not, include those on the perfect crystal, and any on an element, but not those behind its hull of competing phases."]}}